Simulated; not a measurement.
{"formula": "ZnIn2Cl4", "space_group": "P2_1", "property": "orbital make-up of the electronic states", "method": {"name": "r²SCAN+rVV10, with Löwdin's projections of the states", "program": "our DFT code", "known_error": "In our tests on 61 crystals, our DFT code and VASP agreed within 0.05 eV on a centre and 1 point on a share nine times in ten, but another choice of orbitals often changes a share by 10 to 60% of itself, and typically moves a centre by 0.1 eV, or by 0.3 for an early metal's d and 0.7 for a metal's p."}, "notes": ["Our DFT code projects the states on free atoms' orbitals, made orthogonal by Löwdin's method, and our own script averages over energy, so counts and shares are approximate.", "A shell's centre is the mean energy of the middle 80% of its filled states, over all its element's atoms, and its marks are the means around their 10% and 90% points. Its count includes its share of the bonds, so a formally empty shell has one too.", "In our tests against measurement (in arXiv:1505.05245 and arXiv:2007.11150), r²SCAN put the d states of Zn and Cd 1.6 to 3.2 eV too high.", "Energies are from the valence-band top, and states are counted down to −17 eV. A shell may have gaps between its marks, so its centre is a mean and needn't be a level. Weight in a distant band can pull a mark far out, and the centre too.", "The shares of the highest filled and the lowest empty state are means over any states that are degenerate with them. Those within 0.3 eV can differ, since a flatter band nearby can outweigh that state.", "The rest of the states lies in shells that aren't named, such as most elements' outer s, or in no orbital, as between the atoms. Most metals' empty p shells aren't projected on, so their neighbours' counts and shares take in part of that weight.", "These states are calculated without spin–orbit coupling, which would split In 5p.", "The remaining notes are on the crystal's structure and ground state.", "The gap of a halide in r²SCAN+rVV10 is typically 25 to 35% too narrow, by our tests."], "caution": "The crystal's structure or ground state is in some doubt; see the notes after the results.", "structure": {"cell": {"a": 6.472, "b": 6.9, "c": 9.018, "beta": 106.51}, "sites": [["Zn", "2a", 0.0609, 0, 0.2767], ["In", "2a", 0.2499, 1.014, 0.9189], ["In", "2a", 0.3416, 0.5199, 0.4941], ["Cl", "2a", 0.1291, 0.9744, 0.5382], ["Cl", "2a", 0.2083, 0.7422, 0.189], ["Cl", "2a", 0.215, 0.261, 0.2028], ["Cl", "2a", 0.2968, 0.4983, 0.832]], "relaxed_in": "r²SCAN+rVV10", "starting_structure": "a guess, made by putting other elements into another crystal's structure, and relaxing or resizing it with learned potentials"}, "values": {"filled_shells": {"Zn 3d": {"electrons_per_atom": 10.0, "centre_eV": -6.13, "lower_mark_eV": -6.3, "upper_mark_eV": -4.6}, "In 5s": {"electrons_per_atom": 1.9, "centre_eV": -1.96, "lower_mark_eV": -4.6, "upper_mark_eV": -0.2}, "In 5p": {"electrons_per_atom": 0.8, "centre_eV": null, "lower_mark_eV": null, "upper_mark_eV": -1.3}, "Cl 3p": {"electrons_per_atom": 5.5, "centre_eV": -2.7, "lower_mark_eV": -4.9, "upper_mark_eV": -1.3}}, "shares_within_0.3_eV_of_the_valence_band_top_percent": {"In 5s": 53, "Cl 3p": 41, "In 5p": 4, "Zn 3d": 1, "the rest": 1}, "shares_within_0.3_eV_of_the_conduction_band_bottom_percent": {"In 5p": 85, "Cl 3p": 7, "In 5s": 1, "the rest": 7}, "shares_of_the_highest_filled_state_percent": {"In 5s": 53, "Cl 3p": 40, "In 5p": 5, "Zn 3d": 1, "the rest": 1}, "shares_of_the_lowest_empty_state_percent": {"In 5p": 86, "Cl 3p": 4, "In 5s": 1, "the rest": 8}}, "ground_state": {"method": "r²SCAN+rVV10", "program": "our DFT code", "energy_above_hull_meV_per_atom": 7, "magnetic_order": "none"}, "notes_on_the_results": {"notes": ["Part of In 5p lies far down, among the s bands, which pull its lower mark down to −15.1 eV, and can pull its centre too, which comes out at −5.19 eV, so neither is given as a value.", "The remaining notes are on the crystal's structure and ground state.", "The crystal's relaxation moved far from the starting structure.", "Learned potentials relaxed some other structures of this formula and put them higher, and DFT didn't calculate them, so one may still be lower."]}, "run_times": {"this_property": ["Our DFT code, r²SCAN+rVV10 single point with density of states (14 atoms, 48 k-points, 504-point k-mesh for the density of states): 65 s on 16 vCPUs (Intel Xeon)."]}}